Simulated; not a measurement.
{"property": "binding of a point defect to a dislocation", "host": "GaAs", "host_structure": "zinc-blende", "dislocation": "90° Shockley partial", "burgers_vector": "1/6⟨112⟩, 2.31 Å long", "line": "⟨110⟩", "glide_plane": "{111}", "core": "Ga core", "form": "glide set, with the double-period reconstruction", "defect": "interstitial Be", "series": ["Interstitials at the 90° Shockley partial (Ga core; double period) in GaAs, by defect", "Interstitial Be at the dislocations of GaAs, by dislocation"], "definition": "The defect's energy in the perfect crystal less that at its best place found at the core, each over the same cell without it, so that a positive value means attraction. The defect is defined by the atoms added and removed, and may take any shape. The main value has the Fermi level at the middle of each method's own gap, and on each side the charge that HSE06 makes stable there, among those found. The cores' own bands keep their filling.", "cell": "A periodic cell of 576 atoms, 16.0 Å long along the line, has two straight dislocations of opposite sign, joined by a ribbon of intrinsic stacking fault. Each lies 20 Å from the nearest other, and the cell was strained to cancel its mean stress, except along the line. The two cores are chemically unlike, and can carry opposite charges, which shifts each one's electrostatic potential. One dislocation takes the defect.", "method": "Plane-wave PAW DFT in our DFT code, at 0 K, with no vibrations or spin–orbit coupling. Every run has a cutoff of 330 eV (the middle of its fade, and below the program's default for many elements), with our DFT code's larger frozen core for As, and Gaussian smearing of 0.01 eV. r²SCAN relaxed the structures, at its own lattice. The values in HSE06 and a dielectric-dependent r²SCAN hybrid (8.6% exact exchange, which is 1/ε∞ in r²SCAN) are single points on those. Each supercell's energy follows our DFT code's search for lower electronic states, magnetic ones included. The reference is a perfect supercell of 576 atoms with the same length along the line. Forces are under 0.02 eV/Å, at the k-point (¼, ¼, ¼). Charged cells have Kumagai and Oba's correction, with r²SCAN's static permittivity (a mean of 13.7), and the two cells are aligned by the potential at the atoms farthest from the cores. A charge counts only where our own test finds its carriers bound to the defect, and not spread through the cell or along a core. A carrier that only a hybrid's own relaxation would trap is missed.", "search": "At the core the learned potential PET-MAD made 96 relaxations, from unlike hollows and other places and from random leaps. At each charge of the main search another learned potential relaxed 76 starts. In 160 more in all, the interstitial had changed places with a near atom. DFT relaxed 19 structures: the lowest of those, and at other charges its own lowest and some with a bond opened. The perfect crystal was searched likewise, with 14 in DFT.", "known_errors": "This kind of calculation missed its small check against measurements. In Si, r²SCAN binds neutral O 44% and neutral B 90% more strongly than measured, and neutral Au 53% more weakly, though measurements average over sites. A weaker check of sites, mostly against images of nitride alloys, passed with 9 of 10: in eight cases in GaN, AlN and diamond (four from one experiment) r²SCAN puts the solute on the observed side of the core, as its size alone would, and in GaN it picks the dislocation that gathers more Al, but not the one that gathers more Mg. Binding energies in other hosts, and the charge levels, are unchecked. In 15 repeats, a cell with 1.8 times the atoms changed r²SCAN's binding by 0.025 eV (3%) on average, and by up to 0.08 eV (20%) for a charged dopant in GaAs. In 5, a longer line changed it by 0.016 eV (1%) on average. In 29 random cases, two searches from different seeds, one twice as wide and neither with exchanges of atoms, gave main values within 0.05 eV in 25. For a vacancy and an interstitial in SiC they differed by 0.6 and 0.7 eV (19 and 66%). In 6 cases the energy at some charge differed by over 0.1 eV, so the other charges and the levels are less sure. On 67 bindings in 14 semiconductors, r²SCAN in VASP differed by 0.024 eV (2%) on average, and at most by 0.18 eV (43%), for Cu in InP. That leaves out five in which VASP ended in another spin state, and those in which it gave no value. In 58 tests of r²SCAN, PBEsol and RPBE on small cells, these settings gave forces within 0.5% of those at 600 eV with the default cores.", "doubts": ["A charged defect's binding here includes the electrostatic potential of a charged line, which depends on the distance to the other core, and in a real crystal on its screening."], "charge": {"at_the_core": 2, "in_the_perfect_crystal": 2}, "binding_energy_eV": {"r²SCAN": 1.44, "HSE06": 1.46, "dielectric-dependent r²SCAN hybrid": 1.47}, "agreement": "All find attraction. They span 0.03 eV, or 2% of their mean size.", "by_charge": {"+3": {"r²SCAN at the core": "2 As + 3 Ga at 2.19–2.60 Å, 0.9 μB, but not stable while the clean core is neutral, so the core itself may hold these carriers", "r²SCAN in the perfect crystal": "not calculated"}, "+2": {"r²SCAN at the core": "2 As + 3 Ga at 2.19–2.61 Å, 0.0 μB", "r²SCAN in the perfect crystal": "4 As + 6 Ga at 2.41–2.94 Å, 0.0 μB", "binding_eV": {"r²SCAN": 1.44, "HSE06": 1.46}}, "+1": {"r²SCAN at the core": "3 As at 2.17–2.21 Å, 1.0 μB", "r²SCAN in the perfect crystal": "4 As + 6 Ga at 2.40–2.94 Å, 1.0 μB", "binding_eV": {"r²SCAN": 1.63}}, "0": {"r²SCAN at the core": "3 As at 2.13–2.21 Å, 0.0 μB", "r²SCAN in the perfect crystal": "4 As + 1 Ga at 2.22–2.43 Å, 0.0 μB", "binding_eV": {"r²SCAN": 1.29, "HSE06": 1.21}}, "−2": {"r²SCAN at the core": "changes the other dislocation's bonds, probably by passing carriers to it", "r²SCAN in the perfect crystal": "not calculated"}}, "charge_levels": {"about": "Transitions between the charges that count, in eV above the perfect crystal's valence edge, so with no shallow, hydrogen-like ones. HSE06 has only the charges that r²SCAN makes stable in or near its gap, at the core or in the crystal. The core's are given only within the window in which the clean core stays neutral, as judged by the clean array's bands and by opening a bond to trap two carriers. Here it's narrowed by a deeper trap, which separate runs found by relaxing a guest's charged form without the guest.", "r²SCAN": {"crystal's_gap": 0.96, "in_the_perfect_crystal": {"+2/0": 0.55}, "window": [0.25, 0.82], "at_the_core": {"+2/0": 0.63}, "binding_eV_with_the_Fermi_level_at_the_window's_ends": [1.44, 1.29]}, "HSE06": {"crystal's_gap": 1.36, "in_the_perfect_crystal": {"+2/0": 0.76}, "window": [0.48, 1.19], "at_the_core": {"+2/0": 0.89}, "binding_eV_with_the_Fermi_level_at_the_window's_ends": [1.46, 1.21]}}, "by_place": {"about": "r²SCAN's binding at each unlike place that it relaxed, with the charge +2 there and in the perfect crystal.", "columns": ["x from the core's middle (Å)", "y", "the clean site's volume (% over the crystal's)", "nearest atoms", "binding (eV)"], "rows": [[-0.8, 1.0, -0.1, "2 As + 3 Ga at 2.19–2.61 Å", 1.44], [0.6, 1.0, 0.2, "2 As + 3 Ga at 2.19–2.60 Å", 1.43], [0.0, 0.6, 0.9, "3 As at 2.18–2.24 Å", 1.35], [0.8, 2.0, -1.1, "4 As + 3 Ga at 2.32–2.84 Å", 0.98], [0.1, 0.7, 1.1, "3 As at 2.14–2.19 Å", 0.79]]}, "structures_in_r²SCAN": {"about": "Of the main states. Atoms are given in Å from the guest, with z along the line, and at the core y normal to {111}. The crystal's nearest neighbours are 2.45 Å apart. An interstitial's clean site is the six nearest atoms of the clean cell. A Löwdin charge depends on its basis, and suits only a comparison of the two places.", "clean_core": {"period_ang": 8.02, "in_8.02_ang_of_line": {"rings_of_3_4_5_or_7_atoms": {"5": 4, "7": 8}, "atoms_without_their_four_usual_neighbours": {"Ga bonded to 3 As and 1 Ga": 4}}, "shortest_and_longest_bonds_ang": {"Ga–As": [2.4, 2.6], "Ga–Ga": [2.47, 2.47]}, "least_and_greatest_bond_angle_deg": [92, 136]}, "at_the_core": {"ang_from_the_core's_middle": 1.3, "side": "the extra half-plane's (compressed)", "clean_site's_Voronoi_volume_percent_over_the_crystal's": -0.1, "electron's_potential_energy_at_the_clean_site_over_the_far_atoms'_eV": 0.59, "nearest_atoms": "2 As + 3 Ga at 2.19–2.61 Å", "host_atoms_that_moved_over_0.3_bonds": 0, "Lowdin_charge_e": 1.43, "moment_added_to_the_cell_muB": 0.0, "charge_correction_eV": 0.22, "atoms": ["Be 0.00 0.00 0.00", "As 1.57 -1.45 0.47", "As 0.62 1.85 -1.20", "Ga 0.21 -0.39 2.35", "Ga -2.18 -0.32 0.95", "Ga 1.49 -0.48 -2.09", "Ga -0.49 2.91 0.85", "As 0.67 1.98 2.77", "As -2.75 2.05 0.83", "As -3.28 -1.36 -1.04", "As -0.12 -1.44 -3.61", "Ga 3.88 -0.57 0.86", "Ga 0.86 -3.86 0.75", "Ga -2.41 -0.61 -3.17", "Ga 2.93 2.75 -1.15", "Ga -0.47 2.71 -3.26"]}, "in_the_perfect_crystal": {"nearest_atoms": "4 As + 6 Ga at 2.41–2.94 Å", "host_atoms_that_moved_over_0.3_bonds": 0, "Lowdin_charge_e": 1.48, "moment_added_to_the_cell_muB": 0.0, "charge_correction_eV": 0.22, "atoms": ["Be 0.00 0.00 0.00", "As -0.01 -2.41 0.00", "As 2.27 0.81 0.00", "As -1.14 0.81 -1.97", "As -1.14 0.81 1.97", "Ga 2.38 -1.69 0.00", "Ga -1.21 -1.68 -2.07", "Ga 1.19 1.70 -2.07", "Ga -1.21 -1.68 2.07", "Ga 1.19 1.70 2.07", "Ga -2.40 1.70 0.00"]}}, "run_times": ["r²SCAN relaxation of the host alone in the dipole's cell, with a search for lower electronic states, in our DFT code (576 atoms): 49 s on one H100.", "a search of a defect's sites and shapes, with the learned potential PET-MAD, 2 runs (576 atoms): 349 to 388 s each on 16 vCPUs (AMD EPYC).", "r²SCAN relaxation of the defect in the dipole's cell, with a search for lower electronic states, in our DFT code, 19 runs (577 atoms): 52 to 148 s each on one H100.", "relaxations with a learned potential, and not DFT, 14 runs (577 atoms): 7 to 16 s each on one shared H100.", "r²SCAN relaxation of the host after the guest has left, in the dipole's cell, with a search for lower electronic states, in our DFT code, 4 runs (576 atoms): 52 to 78 s each on one H100.", "HSE06 single point of the defect in the dipole's cell, with a search for lower electronic states, in our DFT code, 3 runs (577 atoms): 103 to 145 s each on one H100.", "HSE06 single point of the host alone in the dipole's cell, with a search for lower electronic states, in our DFT code (576 atoms): 87 s on one H200.", "r²SCAN relaxation of carriers that the clean core traps, in the dipole's cell, with a search for lower electronic states, in our DFT code, 2 runs (576 atoms): 49 to 93 s each on one H200.", "HSE06 single point of carriers that the clean core traps, in the dipole's cell, with a search for lower electronic states, in our DFT code (576 atoms): 87 s on one H200.", "dielectric-dependent r²SCAN hybrid single point of the defect in the dipole's cell, with a search for lower electronic states, in our DFT code (577 atoms): 138 s on one H100.", "dielectric-dependent r²SCAN hybrid single point of the host alone in the dipole's cell, with a search for lower electronic states, in our DFT code (576 atoms): 120 s on one H200.", "r²SCAN relaxation of the host alone in the perfect supercell, with a search for lower electronic states, in our DFT code (576 atoms): 41 s on one H100.", "r²SCAN relaxation of the defect in the perfect supercell, with a search for lower electronic states, in our DFT code, 14 runs (577 atoms): 47 to 456 s each on one H100.", "HSE06 single point of the defect in the perfect supercell, with a search for lower electronic states, in our DFT code, 2 runs (577 atoms): 98 to 101 s each on one H100.", "HSE06 single point of the host alone in the perfect supercell, with a search for lower electronic states, in our DFT code (576 atoms): 87 s on one H200.", "dielectric-dependent r²SCAN hybrid single point of the defect in the perfect supercell, with a search for lower electronic states, in our DFT code (577 atoms): 127 s on one H100.", "dielectric-dependent r²SCAN hybrid single point of the host alone in the perfect supercell, with a search for lower electronic states, in our DFT code (576 atoms): 114 s on one H200."]}